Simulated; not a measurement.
{"formula": "InGaAs2", "space_group": "I-42d", "property": "quasiparticle band gap", "method": {"name": "G₀W₀ from r²SCAN, without phonons or spin–orbit coupling, but for the values that name the coupling", "program": "dft", "known_error": "In our tests on 16 semiconductors with heavy atoms, none an oxide, G₀W₀ from r²SCAN missed the measured band gap by 0.2 eV on average without spin–orbit coupling, and by 0.13 with it."}, "notes": ["For the gap with spin–orbit coupling, each band edge is moved as the coupling moves it in r²SCAN.", "The DFT code gives the quasiparticle levels, and our own scripts extrapolate them in plane waves and k-points and interpolate them onto a denser mesh of k-points."], "caution": "The crystal's structure or ground state is in some doubt; see the notes after the results.", "values": {"band_gap_eV": 0.86, "gap_type": "direct", "valence_top_at": "Γ", "conduction_bottom_at": "Γ", "least_direct_gap_eV": 0.86, "numerical_error_eV": 0.07, "quasiparticle_weight_at_valence_top": 0.75, "quasiparticle_weight_at_conduction_bottom": 0.76, "gap_between_the_same_states_in_r²SCAN_eV": 0.53, "gap_between_the_same_states_with_bare_exchange_eV": 5.3, "band_gap_with_spin_orbit_eV": 0.76, "least_direct_gap_with_spin_orbit_eV": 0.76}, "measured": ["Measured on Ga0.5In0.5As (alloy): band gap 0.8 eV (polycrystal, 100 K, direct, n = 5e16 to 2.5e18 cm-3, photoconductivity).", "Measured on Ga0.5In0.5As (alloy, F-43m): band gap 0.72 eV (polycrystal, 300 K, direct, n = 5e16 to 2.5e18 cm-3, photoconductivity).", "Measured on Ga0.5In0.5As (alloy, F-43m): band gap 0.81 eV.", "Measured on Ga0.5In0.5As (alloy, F-43m): band gap 0.75 eV."], "structure": {"cell": {"a": 5.875, "c": 11.654}, "sites": [["In", "4a", 0, 0, 0], ["Ga", "4b", 0, 0, 0.5], ["As", "8d", 0.2757, 0.25, 0.125]], "relaxed_in": "r²SCAN+rVV10", "starting_structure": "a calculated one from the Alexandria database"}, "ground_state": {"method": "r²SCAN+rVV10", "program": "dft", "energy_above_hull_meV_per_atom": 8, "band_gap_eV": 0.51, "magnetic_order": "none"}, "notes_on_the_results": {"notes": ["G₀W₀ starts from r²SCAN without rVV10, whose gap on this structure is 0.53 eV.", "On 75 k-points, with the screening and the empty bands cut off at 100 eV, G₀W₀'s gap is an unconverged 0.92 eV. Extrapolating the mesh, from 32 and 75 points, changes that by +0.05 eV. Extrapolating the basis, by runs with harder PAW files and cutoffs of up to 260 eV on a coarser mesh, and by a remainder that is fitted to higher cutoffs in small cells, changes it by −0.11 eV. The numerical error is about ±0.07 eV, mostly from the basis.", "The remaining notes are on the crystal's structure and ground state.", "Only estimates put some other structures of this formula higher, so one may still be lower. They rest partly on a stored DFT result in the DFT code's r²SCAN, shifted by a fit to the scale of the DFT code's r²SCAN+rVV10, and partly on a structure that a learned potential relaxed, and DFT didn't."]}, "run_times": {"this_property": ["G₀W₀@r²SCAN quasiparticle energies with their ground state, 4 runs (8 atoms): from 11 s (4 k-points, 513 bands, 100 eV screening cutoff) to 40 s (32 k-points, 513 bands, 100 eV screening cutoff) on 4 vCPUs (AMD EPYC), summing to 1.9 min.", "G₀W₀@r²SCAN quasiparticle energies with their ground state, 2 runs (8 atoms): 33 s (75 k-points, 513 bands, 100 eV screening cutoff) and 35 s (4 k-points, 1,987 bands, 260 eV screening cutoff) on 16 vCPUs (AMD EPYC).", "r²SCAN+rVV10 single point with band energies (8 atoms, 147 k-points, bands at 11 k-points): 14 s on 4 vCPUs (AMD EPYC).", "r²SCAN single point, 2 runs (8 atoms): 7 s (75 k-points) and 13 s (200 k-points) on 4 vCPUs (AMD EPYC).", "r²SCAN single point with band energies, 2 runs (8 atoms, 147 k-points): 11 s (bands at 3 k-points) and 21 s (bands at 70 k-points) on 4 vCPUs (AMD EPYC).", "r²SCAN+SOC single point with band energies (8 atoms, 75 k-points, with a search for the band edges over many further k-points): 15 s on 16 vCPUs (AMD EPYC).", "Together these used 34 vCPU-minutes."]}}